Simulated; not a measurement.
{"material": "ZrO2 with Tb on 12.5% of the cation sites and compensating vacancies on 3.12% of the O sites, stress-free", "series": ["ZrO2 with 4 X on cation sites and 2 anion vacancies, in a cell of 32 formula units, stress-free: the element X changes", "Fluorite oxides with 4 Tb on cation sites and 2 anion vacancies, in a cell of 32 formula units, stress-free: the host changes", "ZrO2 with 2n Tb on cation sites and n anion vacancies, in a cell of 32 formula units, stress-free: the number n changes"], "method": "Plane-wave PAW DFT in our DFT code, with static nuclei, in a neutral periodic cell of 32 formula units, Zr28Tb4O62. Structures were searched with the learned potential PET-MAD, which also proposed the steps, and relaxed on r²SCAN+rVV10's forces at the k-point (¼, ¼, ¼). Values in r²SCAN, PBEsol and LDA are each relaxed again in that functional, on its own lattice, and HSE06's are single points on the r²SCAN+rVV10 structures. Energies, gaps and charges are taken on four k-points that include Γ, after a search for lower electronic states, which also tries spin in the main method, and in the others if the gap is narrow. A gap is between the last filled and the first empty level there, a defect's included. The smooth cutoff is centred at 570 eV, or 510 eV in HSE06. The cell's edges are free and its angles held. The polar phase's long axis is a, its polar and spacer layers alternate along b, and its polar axis is c. Space groups are those of the pure oxides. The starting state was tested for a plateau by relaxing its atoms further, towards 0.001 eV/Å, and then its cell if they moved, and any fall of over 0.5 meV per formula unit was kept. The reversed states and any minimum on a route weren't tested so. The cations are in one fixed quasi-random arrangement. The 4f shell of Tb is held in the core. VASP 6.6.1 repeated the r²SCAN+rVV10 points at (¼, ¼, ¼) and 600 eV. Coordinations are Hoppe's effective ones, with their weighted bond lengths. The dopants' and vacancies' sites aren't searched again in the reversed state, so it can differ in energy. Uniform reversal is a climbing elastic band on which the rows of anions along c are held in step, as is the ions' net shift along a and b. The atoms are otherwise free. A barrier is its top over the starting state. That top wasn't tested for a second unstable direction, so a lower way may lie beside it. The polarisation is half the charge that a reversal moves along c, by Berry phases. Those phases, and the images' and the reversed state's energies, are at (¼, ¼, ¼). The steepest slope is the field along c at which the band's own path would run downhill throughout. Nothing is relaxed in a field, so it only estimates the intrinsic coercive field. Real films switch by nuclei and moving walls, at lower fields.", "known_errors": ["The checks against measurements give mean differences, for r²SCAN+rVV10 unless another method is named. Our marks were set beforehand. A value's is in brackets, and changes between compositions or stresses have to be within 50% of their size, with 80% going the right way.", "The polarisation by the tetragonal route, against spontaneous ones inferred from Y-doped HfO2 films: 12% off on 3 values (mark 20%). This met our marks.", "That polarisation, against √3 times the remanent one of (111) HfO2 films with Ce, Y or Zr: 2.1 times as large on 5 values (mark 20%); the changes are 46% off; 2 of 2 go the right way. This missed our marks. A remanent value counts only the part of a film that is polar and switches.", "The steepest slope of a uniform reversal's energy against its polarisation, on the route where it's least, against the coercive fields along c of (111) HfO2 films with Ce, Y or Zr: 7.7 times as large on 5 values (mark 50%). This missed our marks. Films switch by nuclei and moving walls.", "Barriers have no measured values. Other dopants weren't checked, nor the effects of vacancies or strain.", "VASP's r²SCAN+rVV10 differs by 4% on 22 barriers (of 74 meV per formula unit on average).", "In undoped crystals, on 24 barriers (of 106 meV per formula unit on average), the differences from the RPA are 5% for r²SCAN+rVV10, 7% for r²SCAN, 5% for PBEsol, 9% for LDA and 12% for HSE06.", "The free path is searched twice, the second time harder, and the lower sound one is kept. ", "Our DFT code warns that the Berry phases' mesh is coarse, but 2×2×4 k-points changed 15 polarisations by 0.3% at most.", "Another quasi-random arrangement of the dopants changed 48 uniform barriers by 11% on average, and 37 meV per formula unit at most."], "doubts": ["Some of these results are doubtful; see the notes after them."], "starting_state": {"r²SCAN+rVV10": {"a_b_c_A": [5.29, 5.107, 5.161], "volume_per_cation_site_A3": 34.86, "by_element": {"Tb": {"coordination": 6.9, "bond_A": 2.318, "bader_charge_e": 2.21}, "Zr": {"coordination": 6.5, "bond_A": 2.137, "bader_charge_e": 2.68}, "O": {"coordination": 3.3, "bond_A": 2.15, "bader_charge_e": -1.35}}, "mean_anion_shifts_from_fluorite_A": {"tetragonal_along_a": 0.313, "polar_along_c": 0.241, "antipolar_along_c": 0.233}}, "gap_eV": {"r²SCAN+rVV10": 3.9, "HSE06": 4.99}}, "uniform_reversal": {"by the tetragonal structure": {"motion": "The threefold oxygens go back through their fluorite sites, and the same layers end polar.", "no_band_to_a_reversed_state": "In r²SCAN+rVV10 the reversed state relaxed to a structure nearer to the tetragonal phase. It ended 0.23 Å rms from the pure tetragonal phase, with 1 atom over 0.7 Å from its sites, and 13% of the way to the antipolar phase.", "barrier_to_the_tetragonal_phase_meV_per_formula_unit": {"r²SCAN+rVV10": 5.4, "HSE06": 7.1, "r²SCAN+rVV10 in VASP": 4.9}, "r²SCAN+rVV10": {"tetragonal_minimum": "yes", "anions'_mean_travel_against_the_cations_A": 0.221, "effective_charge_of_an_anion_over_that_travel_e": -2.0, "images": {"charge_switched_uC_per_cm2": [0.0, 5.1, 10.8, 17.0, 24.5, 32.8, 39.4], "energy_meV_per_formula_unit": [0.0, 2.6, 5.3, 1.5, -11.4, -26.9, -32.6], "largest_force_left_eV_per_A": 0.04}}, "top": {"r²SCAN+rVV10": {"a_b_c_A": [5.257, 5.121, 5.16], "volume_per_cation_site_A3": 34.73, "by_element": {"Tb": {"coordination": 7.1, "bond_A": 2.326, "bader_charge_e": 2.22}, "Zr": {"coordination": 6.4, "bond_A": 2.136, "bader_charge_e": 2.68}, "O": {"coordination": 3.3, "bond_A": 2.151, "bader_charge_e": -1.35}}, "mean_anion_shifts_from_fluorite_A": {"tetragonal_along_a": 0.273, "polar_along_c": 0.172, "antipolar_along_c": 0.149}}, "gap_eV": {"r²SCAN+rVV10": 4.09, "HSE06": 5.18}}}, "with the layers changing roles": {"motion": "The spacer layers turn polar as the polar ones turn into spacers. Halfway is the Pbcn structure, or the tetragonal one where the antipolar shift vanishes.", "no_band_to_a_reversed_state": "In r²SCAN+rVV10 the reversed state relaxed to a structure nearer to the tetragonal phase. It ended 0.21 Å rms from the pure tetragonal phase, with 0 atoms over 0.7 Å from its sites, and 12% of the way to the antipolar phase."}, "across the cation planes": {"motion": "The threefold oxygens go on through a plane of cations, by the Pbcm structure. That moves charge the opposite way to the other two routes.", "no_band_to_a_reversed_state": "In r²SCAN+rVV10 the reversed state relaxed to a structure nearer to the tetragonal phase. It ended 0.18 Å rms from the pure tetragonal phase, with 0 atoms over 0.7 Å from its sites, and 14% of the way to the monoclinic phase."}}, "notes_on_the_results": {"doubts": ["Of two searches for the stress-free polar phase, before any neutral vacancy was added, the less distorted cell was kept, which lay 16% of the way to another phase or variant. The other, at 28%, was 18 meV per formula unit lower in r²SCAN+rVV10."]}, "run_times": ["tighter r²SCAN+rVV10 relaxations of the phases in our DFT code, 12 runs (94 atoms): 49 to 85 s each on 8 vCPUs (AMD EPYC 9755).", "one route's r²SCAN+rVV10 relaxations and elastic bands in our DFT code, with starts and steps from PET-MAD, 3 runs (94 atoms): 312 to 1,203 s each on 8 vCPUs (AMD EPYC 9755).", "r²SCAN+rVV10 single points in our DFT code, with a search for lower electronic states and Bader charges (94 atoms): 1,109 s on 8 vCPUs (AMD EPYC 9755).", "the phases, bands and saddle relaxed again in r²SCAN, in our DFT code, with steps from PET-MAD (94 atoms): 315 s on 8 vCPUs (AMD EPYC 9755).", "tighter r²SCAN relaxations of the phases in our DFT code (94 atoms): 232 s on 8 vCPUs (AMD EPYC 9755).", "r²SCAN single points in our DFT code, with a search for lower electronic states (94 atoms): 351 s on 8 vCPUs (AMD EPYC 9755).", "the phases, bands and saddle relaxed again in PBEsol, in our DFT code, with steps from PET-MAD (94 atoms): 133 s on 8 vCPUs (AMD EPYC 9755).", "tighter PBEsol relaxations of the phases in our DFT code (94 atoms): 202 s on 8 vCPUs (AMD EPYC 9755).", "PBEsol single points in our DFT code, with a search for lower electronic states (94 atoms): 205 s on 8 vCPUs (AMD EPYC 9755).", "the phases, bands and saddle relaxed again in LDA, in our DFT code, with steps from PET-MAD (94 atoms): 257 s on 8 vCPUs (AMD EPYC 9755).", "tighter LDA relaxations of the phases in our DFT code (94 atoms): 154 s on 8 vCPUs (AMD EPYC 9755).", "LDA single points in our DFT code, with a search for lower electronic states (94 atoms): 242 s on 8 vCPUs (AMD EPYC 9755).", "HSE06 single points in our DFT code, with a search for lower electronic states (94 atoms): 38 s on one H100.", "r²SCAN+rVV10 single points in our DFT code, with a search for lower electronic states and Berry phases (94 atoms): 475 s on 8 vCPUs (AMD EPYC 9755).", "r²SCAN+rVV10 single points in our DFT code, with a search for lower electronic states, 2 runs (94 atoms): 199 to 274 s each on 8 vCPUs (AMD EPYC 9755)."]}